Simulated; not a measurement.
{"formula": "NbV5Ga6", "space_group": "P2/m", "property": "Bader charges", "method": {"name": "r²SCAN, with Bader's analysis of the density", "program": "our DFT code", "known_error": "In our tests on over 100 crystals, our DFT code's and VASP's mean charges of an element differed by 0.01 e in the median, and by about 0.3 e at most, in perchlorates, where our DFT code's match a calculation with all the electrons."}, "notes": ["A Bader charge is not an oxidation state: in a salt it's usually smaller, and in an alloy it also counts how the atoms share the space.", "Our own script averages the atoms' charges, and gives any maximum of the density on a bond between two like atoms of a non-metal or metalloid to those atoms.", "Electrons between the atoms, as in an electride, count as an atom's unless the density has a maximum there.", "The remaining notes are on the crystal's structure and ground state.", "r²SCAN can give a metal moments that are too large, or that the real one lacks, and can choose the wrong order.", "r²SCAN's large moments on V made several metals' volumes over 5% too large in our tests."], "structure": {"cell": {"a": 4.783, "b": 5.486, "c": 6.733, "beta": 90.54}, "sites": [["Nb", "1a", 0, 0, 0], ["V", "1b", 0, 0.5, 0], ["V", "2m", 0.3397, 0, 0.333], ["V", "2n", 0.3244, 0.5, 0.3296], ["Ga", "2j", 0.5, 0.2569, 0], ["Ga", "4o", 0.171, 0.2527, 0.662]], "relaxed_in": "r²SCAN", "starting_structure": "a calculated one from the Alexandria database"}, "values": {"mean_charges_e": {"Nb": 0.49, "V": 0.68, "Ga": -0.65}, "mean_basin_volumes_Å3": {"Nb": 15.9, "V": 12.0, "Ga": 16.8}}, "ground_state": {"method": "r²SCAN", "program": "our DFT code", "energy_above_hull_meV_per_atom": 42, "magnetic_order": "antiferromagnetic"}, "run_times": {"this_property": ["Our DFT code, r²SCAN single point with Bader charges (24 atoms, 270 k-points, spin-polarised): 63 s on 16 vCPUs (AMD EPYC)."]}}